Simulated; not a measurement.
{"material": "amorphous Si₀.₇La₀.₃O₁.₈₅ on GaN", "family": "amorphous insulators on GaN and silicon carbide", "design": {"channel": "GaN", "host": "Si", "guest": "La", "share": 0.3, "nitrogen": 0}, "what": "one cell of amorphous Si₀.₇La₀.₃O₁.₈₅", "formula": "La12O74Si28", "method": "Quenched from the melt with the learned potential PET-MAD, which also gave the vibrations, and relaxed with its cell in r²SCAN (our DFT code). The gap with vibrations is from one snapshot, so its difference from the gap at rest is noisy. A gap is at Γ. It passes over one filled level for every 20 anions, and up to as many empty ones that are spread over fewer than ten atoms. The optical permittivity is from r²SCAN in VASP.", "check_against_measurements": {"summary": "Barriers for holes were compared with 18 photoemission values from three groups, mostly of simple oxides on GaN. A change of insulator within one group's values was 0.63 eV off, against 1.03 eV for predicting no change, but among the metal oxides alone it was hardly better than predicting no change. Barriers for electrons failed the same check (1.6 eV off, no better than no change), and oxynitrides, the interface's own dipole and the other properties are unchecked.", "properties": {"barrier for holes": {"bar": "missed, with an error in a change of 0.63 eV, where 0.5 was allowed and predicting no change gives 1.03", "least_change_taken_as_resolved": "0.65 eV"}}, "failed": {"barrier for electrons": "an error in a change of 1.63 eV, against a bar of 0.50 and 1.60 for predicting no change"}}, "known_limit": "Against 12 measured cases on GaN and SiC, ten of this method's conduction edges were within about 0.8 eV, as often high as low. MgO's was about 3 eV too low, and that of an oxide of Al and Ti 1.5 eV too high. So a change in the barrier for electrons between insulators was no better than predicting none.", "caveats": ["By our own rule, a cell is partly crystallised if its cations' strongest Bragg peak is over half a perfect crystal's. Glassy ones have 0.15 to 0.4 of it, and some lie between.", "The hybrid's gaps of these glasses can miss those of real films by about 2 eV either way. Silica's is 9.9 eV against a measured 8.9 (Afanas'ev and Stesmans, 2000), and MgO's barriers on GaN are 2.3 eV for holes and 0.1 for electrons, against a measured 1.2 and 2.8 (Supardan and colleagues, 2019)."], "quench_ps": 13.8, "partly_crystallised": false, "density_g_cm3": 3.679, "optical_permittivity_zz": 2.792, "gap_ev": {"r2scan": 5.166, "hse06": 6.338, "dielectric_dependent_pbe0": 8.095, "dielectric_dependent_pbe0_with_vibrations": 7.85}, "cations": {"La": {"anions_around": 7.583, "median_bond_angstrom": 2.557}, "Si": {"anions_around": 4.0, "median_bond_angstrom": 1.624}}, "largest_force_left_ev_angstrom": 0.049, "structure_from_learned_potential": {"lattice_angstrom": [[11.816, 0.0, 0.0], [0.0, 11.816, 0.0], [0.0, 0.0, 11.816]], "sites_fractional": [["Si", 0.8702, 0.6755, 0.2556], ["La", 0.3747, 0.186, 0.2255], ["La", 0.9968, 0.9004, 0.1758], ["La", 0.0949, 0.2263, 0.3891], ["Si", 0.6443, 0.1634, 0.972], ["O", 0.3657, 0.0452, 0.8179], ["O", 0.5312, 0.4827, 0.3562], ["O", 0.5371, 0.0649, 0.3801], ["Si", 0.6863, 0.5978, 0.9256], ["O", 0.4835, 0.5749, 0.5978], ["O", 0.632, 0.5828, 0.8023], ["O", 0.242, 0.8784, 0.8952], ["Si", 0.6527, 0.3974, 0.0412], ["O", 0.9297, 0.2467, 0.9105], ["O", 0.3765, 0.7775, 0.1541], ["O", 0.1239, 0.2458, 0.0175], ["O", 0.7613, 0.9062, 0.4392], ["O", 0.3064, 0.3746, 0.2589], ["O", 0.951, 0.343, 0.3426], ["La", 0.536, 0.6435, 0.2148], ["O", 0.023, 0.9632, 0.6436], ["Si", 0.8728, 0.448, 0.3594], ["La", 0.3358, 0.4788, 0.4487], ["Si", 0.6252, 0.1688, 0.397], ["O", 0.1575, 0.0239, 0.4572], ["O", 0.3814, 0.731, 0.7725], ["Si", 0.5204, 0.2766, 0.6188], ["O", 0.1906, 0.8394, 0.2837], ["O", 0.4236, 0.9783, 0.2253], ["La", 0.9319, 0.4816, 0.8489], ["O", 0.8985, 0.112, 0.7431], ["Si", 0.9681, 0.0886, 0.6224], ["Si", 0.8375, 0.2206, 0.8065], ["O", 0.253, 0.7335, 0.5483], ["O", 0.9503, 0.9959, 0.3483], ["O", 0.4331, 0.9295, 0.9986], ["O", 0.0651, 0.6361, 0.5734], ["Si", 0.76, 0.7705, 0.4569], ["O", 0.4018, 0.3274, 0.5733], ["Si", 0.4239, 0.0516, 0.6933], ["O", 0.1848, 0.3644, 0.4916], ["Si", 0.8449, 0.7637, 0.9943], ["O", 0.2479, 0.5342, 0.6659], ["Si", 0.1885, 0.6531, 0.6381], ["Si", 0.2663, 0.7483, 0.8396], ["O", 0.8236, 0.3376, 0.7424], ["O", 0.5837, 0.2636, 0.3006], ["O", 0.4857, 0.9399, 0.6567], ["O", 0.4184, 0.5276, 0.127], ["Si", 0.3286, 0.9845, 0.9307], ["Si", 0.2858, 0.0568, 0.4798], ["O", 0.6656, 0.7151, 0.5355], ["O", 0.119, 0.1394, 0.8234], ["O", 0.5092, 0.1873, 0.9502], ["O", 0.5227, 0.8243, 0.3659], ["O", 0.5872, 0.8601, 0.1392], ["Si", 0.6219, 0.3984, 0.3033], ["O", 0.7401, 0.8524, 0.9805], ["O", 0.1783, 0.1409, 0.2044], ["O", 0.3655, 0.337, 0.8364], ["O", 0.8848, 0.7399, 0.5172], ["O", 0.5389, 0.4037, 0.9621], ["O", 0.7225, 0.1647, 0.861], ["O", 0.2752, 0.0737, 0.0202], ["O", 0.6883, 0.2663, 0.0531], ["O", 0.9753, 0.7439, 0.3057], ["O", 0.7388, 0.41, 0.3742], ["O", 0.6077, 0.2341, 0.5153], ["Si", 0.4391, 0.3066, 0.944], ["Si", 0.1646, 0.5978, 0.0263], ["Si", 0.1533, 0.1237, 0.0721], ["O", 0.0443, 0.5829, 0.9696], ["O", 0.6418, 0.4414, 0.1719], ["O", 0.8023, 0.9449, 0.1724], ["O", 0.0936, 0.3618, 0.8205], ["O", 0.8663, 0.0813, 0.5319], ["O", 0.312, 0.0841, 0.6133], ["La", 0.4625, 0.7702, 0.5688], ["Si", 0.7004, 0.929, 0.0878], ["Si", 0.8332, 0.0219, 0.4133], ["Si", 0.2585, 0.7341, 0.2297], ["O", 0.9599, 0.8297, 0.9691], ["O", 0.8806, 0.539, 0.2561], ["O", 0.8734, 0.5824, 0.6838], ["O", 0.8112, 0.6612, 0.9094], ["O", 0.5019, 0.1632, 0.6939], ["O", 0.756, 0.7063, 0.3308], ["O", 0.7435, 0.4716, 0.9694], ["O", 0.3146, 0.6425, 0.3127], ["O", 0.3121, 0.1666, 0.4038], ["O", 0.7466, 0.1186, 0.363], ["Si", 0.93, 0.6176, 0.5669], ["La", 0.6809, 0.5167, 0.6129], ["La", 0.4326, 0.5257, 0.7771], ["Si", 0.471, 0.9466, 0.3563], ["O", 0.0534, 0.1896, 0.5894], ["O", 0.5795, 0.3744, 0.6915], ["O", 0.3671, 0.3164, 0.0635], ["O", 0.8904, 0.5199, 0.4779], ["O", 0.061, 0.03, 0.0377], ["O", 0.6479, 0.047, 0.041], ["O", 0.3651, 0.9482, 0.4444], ["La", 0.0419, 0.9573, 0.8411], ["La", 0.2162, 0.2927, 0.6696], ["O", 0.158, 0.733, 0.7519], ["O", 0.2584, 0.6483, 0.9337], ["La", 0.088, 0.8436, 0.4601], ["Si", 0.0691, 0.2473, 0.8911], ["Si", 0.3234, 0.434, 0.1358], ["Si", 0.4532, 0.8869, 0.1251], ["O", 0.6116, 0.64, 0.0279], ["O", 0.2097, 0.4767, 0.0734], ["O", 0.1706, 0.6886, 0.1312], ["O", 0.8531, 0.7161, 0.1247]]}, "structure_after_r2scan": {"lattice_angstrom": [[11.86, 0.116, 0.003], [0.116, 11.733, -0.088], [0.003, -0.088, 11.798]], "sites_fractional": [["Si", 0.872, 0.6737, 0.2531], ["La", 0.373, 0.1871, 0.2256], ["La", 0.9973, 0.8975, 0.1733], ["La", 0.0928, 0.2239, 0.3904], ["Si", 0.6451, 0.1621, 0.9738], ["O", 0.3669, 0.0483, 0.8191], ["O", 0.5282, 0.4838, 0.3569], ["O", 0.539, 0.0647, 0.3807], ["Si", 0.684, 0.5987, 0.9249], ["O", 0.4846, 0.5737, 0.595], ["O", 0.6305, 0.5832, 0.8011], ["O", 0.246, 0.8799, 0.8969], ["Si", 0.6515, 0.3984, 0.0409], ["O", 0.9288, 0.2464, 0.9127], ["O", 0.3751, 0.7807, 0.1513], ["O", 0.1208, 0.2451, 0.0198], ["O", 0.7597, 0.9075, 0.4411], ["O", 0.307, 0.3786, 0.2592], ["O", 0.947, 0.3371, 0.3386], ["La", 0.5341, 0.6445, 0.2151], ["O", 0.0236, 0.9617, 0.6401], ["Si", 0.8714, 0.4464, 0.357], ["La", 0.3325, 0.4806, 0.448], ["Si", 0.6252, 0.1692, 0.3953], ["O", 0.1604, 0.0234, 0.4601], ["O", 0.3824, 0.7301, 0.7714], ["Si", 0.5201, 0.2772, 0.6195], ["O", 0.1892, 0.8441, 0.2829], ["O", 0.4246, 0.9796, 0.226], ["La", 0.9295, 0.4808, 0.851], ["O", 0.8996, 0.1104, 0.7442], ["Si", 0.9678, 0.089, 0.6225], ["Si", 0.8366, 0.2194, 0.8092], ["O", 0.2526, 0.7291, 0.5477], ["O", 0.9509, 0.9915, 0.3513], ["O", 0.4369, 0.9305, 0.9972], ["O", 0.0636, 0.6383, 0.5761], ["Si", 0.7596, 0.7706, 0.4558], ["O", 0.4013, 0.3306, 0.5767], ["Si", 0.4254, 0.0528, 0.6946], ["O", 0.1835, 0.3642, 0.4915], ["Si", 0.8442, 0.763, 0.993], ["O", 0.2458, 0.5335, 0.6679], ["Si", 0.1871, 0.6539, 0.6393], ["Si", 0.2687, 0.7487, 0.8405], ["O", 0.8212, 0.3365, 0.7451], ["O", 0.5844, 0.2641, 0.2987], ["O", 0.4876, 0.9387, 0.6585], ["O", 0.417, 0.5282, 0.1256], ["Si", 0.3314, 0.9866, 0.931], ["Si", 0.2877, 0.0565, 0.4803], ["O", 0.6663, 0.7139, 0.5333], ["O", 0.1187, 0.1346, 0.8257], ["O", 0.5105, 0.186, 0.9506], ["O", 0.5254, 0.8218, 0.3637], ["O", 0.5875, 0.8596, 0.1404], ["Si", 0.621, 0.3996, 0.3031], ["O", 0.7388, 0.8526, 0.9812], ["O", 0.1774, 0.1426, 0.2066], ["O", 0.3658, 0.3365, 0.8366], ["O", 0.8838, 0.7395, 0.5167], ["O", 0.5375, 0.4036, 0.9623], ["O", 0.7242, 0.1614, 0.8631], ["O", 0.2776, 0.0759, 0.0233], ["O", 0.6884, 0.2666, 0.0541], ["O", 0.9772, 0.7404, 0.3035], ["O", 0.7371, 0.4134, 0.3749], ["O", 0.6067, 0.237, 0.5138], ["Si", 0.4394, 0.3064, 0.9443], ["Si", 0.1647, 0.6003, 0.024], ["Si", 0.1533, 0.1228, 0.0739], ["O", 0.0452, 0.5869, 0.9663], ["O", 0.6414, 0.4435, 0.1727], ["O", 0.8013, 0.9416, 0.1759], ["O", 0.0913, 0.3592, 0.8229], ["O", 0.8655, 0.0833, 0.5326], ["O", 0.3143, 0.0861, 0.614], ["La", 0.4632, 0.7696, 0.5686], ["Si", 0.6997, 0.9282, 0.0911], ["Si", 0.8329, 0.021, 0.4143], ["Si", 0.2587, 0.7381, 0.2269], ["O", 0.9574, 0.8295, 0.9667], ["O", 0.8808, 0.5358, 0.2534], ["O", 0.8731, 0.5802, 0.6825], ["O", 0.8088, 0.6597, 0.908], ["O", 0.5037, 0.1633, 0.6931], ["O", 0.7579, 0.7072, 0.3285], ["O", 0.7409, 0.4714, 0.969], ["O", 0.3145, 0.6465, 0.3106], ["O", 0.3122, 0.1659, 0.4043], ["O", 0.7476, 0.119, 0.3621], ["Si", 0.9296, 0.617, 0.5667], ["La", 0.682, 0.5134, 0.6099], ["La", 0.4341, 0.5224, 0.7742], ["Si", 0.474, 0.9463, 0.3558], ["O", 0.0512, 0.1905, 0.5913], ["O", 0.58, 0.3747, 0.6929], ["O", 0.3665, 0.3165, 0.0633], ["O", 0.8936, 0.518, 0.476], ["O", 0.065, 0.0264, 0.0388], ["O", 0.6479, 0.0485, 0.0466], ["O", 0.3694, 0.9475, 0.4452], ["La", 0.0431, 0.9521, 0.8377], ["La", 0.2146, 0.2949, 0.6693], ["O", 0.1595, 0.7374, 0.7533], ["O", 0.2597, 0.6476, 0.9322], ["La", 0.0872, 0.8429, 0.4588], ["Si", 0.0676, 0.2445, 0.893], ["Si", 0.3227, 0.4363, 0.1358], ["Si", 0.4543, 0.8874, 0.1237], ["O", 0.6097, 0.6428, 0.0279], ["O", 0.2082, 0.4793, 0.0745], ["O", 0.1702, 0.6949, 0.1278], ["O", 0.8554, 0.7135, 0.1221]]}, "run_times": ["r²SCAN and HSE06 on the channel's crystal in our DFT code (4 atoms): 11 s on 16 vCPUs (Intel Xeon).", "melt, quench and vibrations of the glass with PET-MAD, 6 runs (114 atoms): 1,766 to 1,977 s each on 4 vCPUs (AMD EPYC).", "r²SCAN relaxation of the glass in our DFT code, 6 runs (114 atoms): 134 to 541 s each on 16 vCPUs (AMD EPYC, Intel Xeon).", "levels of the glass in our DFT code, once with HSE06 and twice with dielectric-dependent PBE0, 6 runs (114 atoms): 305 to 503 s each on 16 vCPUs (AMD EPYC, Intel Xeon).", "melt and quench of the insulator on the channel with PET-MAD, 10 runs (291 atoms): 707 to 1,749 s each on 16 vCPUs (AMD EPYC, Intel Xeon).", "r²SCAN relaxation of the stack in our DFT code, 10 runs (381 atoms): 440 to 831 s each on 16 vCPUs (AMD EPYC, Intel Xeon)."]}